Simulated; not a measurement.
{"formula": "Mg4SnSe6", "space_group": "Cc", "property": "point defect", "of": {"defect": "Mg vacancy", "site": ["Mg", "4a", 0.152, 0.3814, 0.4848]}, "method": {"name": "r²SCAN+rVV10 supercell at one k-point, searched from several starting structures in PBEsol, corrected for its size, and set against HSE06's band edges", "program": "VASP 6.6.1, with our DFT code for the band edges and the permittivity, and pydefect 0.10.1 for the correction", "known_error": "This sort of defect wasn't checked systematically, but donors' levels deeper than 0.1 eV were 0.4 eV from measured ones on average, and anion vacancies' 0.6 eV, and localised holes were up to 0.8 eV too deep; formation energies were 0.5 eV off for Schottky and Frenkel pairs, nearly all in halides, and a like calculation of neutral oxygen vacancies was 0.8 eV off."}, "notes": ["Charges from +4 to −2 were calculated, in a supercell of 66 atoms whose images lie 12.8 Å apart. There, at one mean-value k-point, away from Γ, VASP relaxed 45 defect structures with PBEsol, and then, with r²SCAN+rVV10, the best at each charge that the defect held. A relaxation stops, often at its first step in the second functional, once it is predicted to gain under 4 meV more in the first or 8 meV in the second, and that gain is counted. One that runs out of steps may have up to 50 meV left. The size correction (after Kumagai and Oba) uses a static permittivity of 9.3 to 11.1 by axis. Of three sites it is on the one that is lowest at a charge of −2, by 0.12 and 0.22 eV in PBEsol. Its other charges were started only there, and on another site its levels may differ. Of the four sites that Mg has, only three were calculated.", "The remaining notes are on the crystal's structure and ground state.", "The gap in r²SCAN+rVV10 is typically 20 to 30% too narrow, by our tests."], "caution": "Some of these results are doubtful; see the notes after them.", "values": {"host_band_gap_eV": 2.68, "stable_charges": [2, 1, -1, -2], "further_charges_may_be_stable": true, "transition_levels": [{"charges": "+2/+1", "above_valence_band_eV": 0.63, "below_conduction_band_eV": 2.05}, {"charges": "+1/-1", "above_valence_band_eV": null, "below_conduction_band_eV": null}, {"charges": "-1/-2", "above_valence_band_eV": 1.44, "below_conduction_band_eV": 1.25, "kind": "hole localised at the defect"}], "formation_energy_with_fermi_level_at_valence_band_top_eV": {"+3": 0.38, "+2": 0.23, "+1": 0.87, "0": 1.65, "-1": 2.42, "-2": 3.85}, "formation_energy_with_fermi_level_in_mid_gap_eV": 1.08, "growth_for_these_energies": {"favours_the_defect": "most", "chemical_potentials_from_elements_at_0_K_eV": {"Mg": -2.88}, "in_equilibrium_with": ["the phases into which the crystal would decompose, in its place", "solid MgSe from the Materials Project", "solid MgSe₂ from the Materials Project"]}, "opposite_growth": {"chemical_potentials_from_elements_at_0_K_eV": {"Mg": -2.57}, "in_equilibrium_with": ["the phases into which the crystal would decompose, in its place", "solid MgSe from the Materials Project", "solid SnSe₂ from the Materials Project", "solid SnSe from the Materials Project"], "adds_to_formation_energy_eV": 0.31}, "unpaired_electrons": {"+2": 0, "+1": 1, "-1": 1, "-2": 0}, "capture_of_a_carrier": {"charge_before": -1, "captures": "electron", "zero_phonon_line_eV": 1.25, "relaxation_energy_eV": 0.91, "mean_phonon_energy_meV": 22, "huang_rhys_factor": 41.6, "classical_barrier_to_nonradiative_capture_eV": 0.03, "emission_peak_if_radiative_eV": null, "emission_width_at_300_K_eV": null}}, "structure": {"cell": {"a": 12.886, "b": 7.339, "c": 13.01, "beta": 108.16}, "sites": [["Mg", "4a", 0, 0.1007, 0], ["Mg", "4a", 0.1253, 0.1031, 0.7897], ["Mg", "4a", 0.152, 0.3814, 0.4848], ["Mg", "4a", 0.3499, 0.1494, 0.1223], ["Sn", "4a", 0.4153, 0.2772, 0.7435], ["Se", "4a", 0.0331, 0.2228, 0.5891], ["Se", "4a", 0.1172, 0.2661, 0.2883], ["Se", "4a", 0.1707, 0.266, 0.9825], ["Se", "4a", 0.3288, 0.0164, 0.8035], ["Se", "4a", 0.345, 0.2156, 0.5418], ["Se", "4a", 0.3928, 0.4018, 0.2919]], "relaxed_in": "r²SCAN+rVV10", "starting_structure": "a calculated one from the Alexandria database"}, "ground_state": {"method": "r²SCAN+rVV10", "program": "our DFT code", "energy_above_hull_meV_per_atom": 100, "magnetic_order": "none"}, "notes_on_the_results": {"notes": ["Aligned by the mean electrostatic potential, HSE06's valence-band top lies 0.32 eV below r²SCAN+rVV10's, and its conduction-band bottom 0.15 eV above r²SCAN+rVV10's, whose gap is 2.22 eV with the supercell's settings. These values leave out spin–orbit coupling, which narrows the ground state's gap by 0.07 eV. Unless it is said below, a deep level stays put while those edges move, so its depth changes by that edge's shift.", "The level (+1/−1) isn't settled, since if the localised hole comes out too deep, it comes out too near the valence band. The crossing (+1/−2) doesn't depend on that, and lies 1.00 eV above the valence-band top. At the level (−1/−2) the hole is localised on a pair of Se that were 3.96 Å apart. Its energy is taken from the orbital that it empties, in the distorted cell with that orbital filled, since r²SCAN would spread it out, and moves with the valence-band top from r²SCAN to HSE06.", "At a charge of −2, its 4 nearest Se (at first 2.60 to 2.66 Å away) move by up to 0.5 Å outwards. At a charge of +1, with one unpaired electron and 66% of the atoms' spin on two Se, one Se atom nearby moves 2.5 Å, into the empty site, and then has 1 Se at 2.42 Å and 1 Sn at 2.77 Å. At a charge of +2, one Se atom nearby moves 3.0 Å, into the empty site, and then has 3 Se at 2.46 to 2.96 Å. At a charge of −1 the defect has the localised hole. It is shared by two Se, which close from 3.96 to 3.26 Å and hold 56% and 34% of its orbital.", "At a charge of 0 it or the atoms near it can rearrange, but the best such structure that was found misses being stable by 0.01 eV where it comes nearest: one Se atom nearby moves 1.9 Å towards the site, and then has 1 Se at 2.45 Å and 1 Sn at 2.60 Å.", "These energies put the crystal 100 meV per atom above its competing phases of other formulas, so it is taken as level with them, which narrows the chemical potentials' range or fixes them.", "At a charge of −1 the defect can capture an electron from the conduction-band bottom, which frees 1.25 eV. The atoms then move, by 6.3 amu^½ Å in mass-weighted distance, and give 0.91 eV to phonons, so the emission peaks at 0.34 eV. Of that relaxation, 0.20 eV is the correction for the cell's size, mostly for the ions' polarisation beyond it. The motion and its forces are only those within the cell. By the forces that set off that motion, the phonons' mean energy is 22 meV, and so the Huang–Rhys factor is 42. That makes the band 0.33 eV wide at half its height in the cold, and 0.53 eV at 300 K. The two states' parabolas cross 0.03 eV up, which is the classical barrier to capture without light. Any error in HSE06's gap passes into these energies. Stiff modes rule the phonons' mean energy, so the Huang–Rhys factor is a lower bound. By these energies so much of what the capture frees goes to phonons that it would hardly give light, so its peak and width are only for information. In our tests in GaN, this method's emission peaks were 0.15 to 0.9 eV too low.", "At a charge of +2 and 0 at least one starting structure didn't settle, or rearranged the whole cell, and is left out. At a charge of 0 or above, the vacancy's holes can bond the anions around it in many ways. So further starting structures brought those anions together, or moved one towards the empty site. The most promising new structures, if any, were also relaxed in r²SCAN+rVV10, and count where it finds them clearly lower. A still lower one isn't ruled out.", "With the Fermi level at the valence-band top, Sn on Mg's site and a distant vacancy of Sn together cost 2.4 eV less, so there this vacancy may turn into such a pair. By this method a hole also traps itself in the perfect crystal, by 0.31 eV, so no more than the rest of its depth binds it to the defect.", "These numbers aren't settled, and are only for information. Counted from the valence-band top, the runs put the level (+1/−1) at 0.78 eV.", "With the Fermi level less than 0.76 eV below the conduction-band bottom its energy is below zero, so it would form until it had pushed the Fermi level back. No growth is in equilibrium with so unstable a crystal. Its own atoms' chemical potentials are on average 0.10 eV higher than those that are used, and one element's may be many times that, which would shift the formation energies, but not the levels.", "At a charge of +2 it has in effect become Se on Mg's site beside a vacancy of Se. No barrier to that change was calculated, so a plain vacancy may persist, with other levels. Only the nearest neighbours are listed, so longer bonds may be left out. HSE06 often makes so wide a gap too narrow, by a few tenths of an eV or, in the widest, by over 2 eV, so levels may lie further from one edge or both than is given, and one just inside the true gap may be missed. The edges' error also passes into the formation energies of charged states, and of those with a shallow or localised carrier."]}, "run_times": {"this_property": ["Our DFT code, r²SCAN single point (22 atoms, 18 k-points): 14 s on 4 vCPUs (AMD EPYC).", "Our DFT code, r²SCAN single point (22 atoms, 64 k-points): 22 s on 16 vCPUs (Intel Xeon).", "Our DFT code, r²SCAN single point with band energies, 4 runs (22 atoms): from 17 s (32 k-points, bands at 4 k-points) to 44 s (18 k-points, bands at 61 k-points) on 16 vCPUs (Intel Xeon), summing to 1.9 min.", "Our DFT code, HSE06 single point with band energies (22 atoms, 18 k-points, bands at 1 k-point): 2.5 min on 32 vCPUs (Intel Xeon).", "Our DFT code, r²SCAN DFPT Γ-point phonons, permittivity and Born charges with their ground state (22 atoms, 30 k-points, further k-points of its own for the field's response): 5.4 min on 16 vCPUs (Intel Xeon).", "pydefect, finite-size charge corrections, 49 runs: 2 to 4 s each on 4 vCPUs, summing to 1.9 min.", "Its runs, timed or not, include those on the perfect crystal, and any on an element, but not those behind its hull of competing phases."]}}